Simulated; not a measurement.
{"formula": "LaZr2Ag", "space_group": "P4mm", "property": "plasma frequency and Fermi velocity", "method": {"name": "r²SCAN", "program": "The DFT code and BoltzTraP2 26.3.1", "known_error": "In our tests on 28 metals, its plasma frequencies missed the measured ones by 13% in the median and were mostly too high, most of all in the magnets Fe and FeSn, at 1.7 and 2.6 times the measured."}, "notes": ["BoltzTraP2 interpolated the bands from 192 irreducible k-points. The sums over the Fermi surface are at 300 K, without spin–orbit coupling. The plasma frequency is Drude's, unscreened. All electrons are taken to have one mean free path λ, which isn't calculated. Correlations that make electrons heavier are left out."], "values": {"plasma_frequency_eV": 3.6, "rms_fermi_velocity_1e5_m_per_s": 3.87, "resistivity_times_mean_free_path_1e-16_ohm_m2": 15.6, "lowest_plasma_frequency_eV": 2.98, "highest_plasma_frequency_eV": 3.88, "resistivity_times_mean_free_path_along_best_axis_1e-16_ohm_m2": 13.5, "resistivity_times_mean_free_path_along_worst_axis_1e-16_ohm_m2": 23.0}, "structure": {"cell": {"a": 3.33, "c": 9.019}, "sites": [["La", "1a", 0, 0, 0], ["Zr", "1a", 0, 0, 0.4637], ["Zr", "1b", 0.5, 0.5, 0.6901], ["Ag", "1b", 0.5, 0.5, 0.2631]], "relaxed_in": "r²SCAN", "starting_structure": "a calculated one from the Alexandria database"}, "ground_state": {"method": "r²SCAN", "program": "dft", "energy_above_hull_meV_per_atom": 102, "magnetic_order": "none"}, "notes_on_the_results": {"notes": ["The plasma frequency is 3.88 eV in the ab plane and 2.98 along c, with a root mean square of 3.60. On their own k-mesh, these sums have 0.83 states per eV and atom at the Fermi level.", "The resistivity times λ is 13.5 × 10⁻¹⁶ Ω m² in the ab plane and 23.0 along c, with a harmonic mean of 15.6."]}, "run_times": {"this_property": ["r²SCAN single point with band energies, 3 runs (4 atoms, 432 k-points): from 18 s (bands at 84 k-points) to 36 s (bands at 320 k-points) on 4 vCPUs (Intel Xeon), summing to 77 s.", "BoltzTraP2, band interpolation and Boltzmann transport, 2 runs (4 atoms, 4 bands): 3 s (84 irreducible k-points) and 4 s (192 irreducible k-points) on 4 vCPUs (AMD EPYC).", "Together these used 5.6 vCPU-minutes."]}}